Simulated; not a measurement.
{"subject": "A step of wet etching: the Si–Ge bond of SiH(GeH₃)(OH)–GeH₃, attacked in water by water, helped by NH₃, with 3 further water molecules", "context": "The cluster is a free molecule that stands for one site of SiGe, with no lattice to hold it. The etchant is met in ammonia and the SC-1 clean. Clusters and etchants are crossed systematically, so this needn't be a workable etch, and one step's rate isn't a film's etch rate.", "cluster_smiles": "O[SiH:1]([GeH3])[GeH3:2]", "etchant_smiles": "[OH2:3].N", "numbered_atoms": "1 is the centre, 2 leaves it, and 3 or an atom like it attacks. Protons on N, O, S and halogens are free to move, so the names are of the starting forms.", "total_charge": 0, "method": {"search": "A learned potential (OrbMol-v2), with a correction for the solvent that we fitted to DFT, searched at random for the complexes, intermediates and saddles, with protons passing directly or by way of the other molecules. It kept only paths on which the named etchant breaks the named bond, though a water may bind the centre too, and which leave the cluster's other bonds whole. So an attack by another of the molecules, on another bond or on a capping group may be faster. Most of that search ran on a quicker network that we taught to copy the potential, which then refined the lowest. All structures are closed shells, so no path by way of radicals, or of the solid's own electrons and holes, was searched.", "structures_and_vibrations": "B3LYP-D4 in PySCF, in a C-PCM continuum of water with SMD's radii (but at least 2 Å for metals), then converged the lowest candidates, followed each saddle downhill to both its ends by relaxations in short steps, and gave the vibrations, by differences of its forces. Its basis is def2-SVP on H to F, and def2-TZVP on heavier atoms without the main groups' f functions, with diffuse functions on N, chalcogens and halogens. Every structure, vibration and energy here is from DFT or beyond. ", "energies": "Final energies are single points by PySCF, in the def2-TZVPD basis with density fitting, in SMD's continuum of water at 25 °C, with SMD18's radii for Br and I and at least 2 Å for each metal. Elements past Kr have def2's scalar-relativistic core potentials, and there is no other relativity, no spin–orbit coupling and no counterpoise correction. The second continuum is C-PCM, with 1.2 times the van der Waals radii (1.32 Å for H, and at least 2.4 Å for metals) and no surface tensions. The values in a vacuum are on the same structures. There most ions with two or more negative charges don't bind their last electrons, which only the basis holds in. CCSD(T) is a composite estimate of its basis limit in a vacuum, with ωB97M-V's solvation energy added: Hartree–Fock in quadruple zeta, MP2's correlation extrapolated from triple and quadruple zeta (both by PySCF), and Psi4's DLPNO-CCSD(T) less its local MP2 in triple zeta, with its normal cut-offs, but for a tight one on pairs and looser ones on triples. The bases are jun-cc-pV(n+d)Z for H, B to F and Al to Cl, cc-pwCVnZ for the d block, and aug-cc-pwCVnZ less its highest diffuse shell for the heavier p block, with core potentials from Cu on. The d block's outer cores and the heavier p block's d shells are correlated, and other cores are frozen. On 14 small reactions of ours, the local approximation was 0.014 eV (0.6% of their mean size) from canonical CCSD(T) on average, and at most 0.04 eV (3%), and bound every complex a little too weakly.", "charges_and_bond_orders": "Charges, Wiberg's bond orders (both in intrinsic atomic orbitals) and frontier levels are ωB97M-V's in SMD. Atoms are numbered by their lines in that point's own structure, and angles are in degrees.", "free_energies": "A free energy adds to each method's energy the zero-point and thermal terms of a rigid rotor and harmonic oscillator, with Grimme's free-rotor entropy for soft modes, at 1 mol/L. Each state is the lowest arrangement that was found for it, with no symmetry number or entropy of conformers, so values are for one bond. Changes of conformer and of hydrogen bonds, the moves of protons away from an intermediate's centre or within the reactants' and products' complexes, and a metal's uptake of water are all taken to be fast.", "barriers_and_rates": "The barrier is the largest rise in free energy along the path, from the separate reactants, their complex, or any intermediate that is reached before that rise's top. B3LYP-D4, with estimated thermal terms, judges which minima off the path are so reached. But where such a minimum seemed deep enough to raise the barrier, and its way in lay within about 30 kJ/mol of that top, ωB97M-V at 25 °C settles it for all methods. Every method's barrier is along the path that is lowest by ωB97M-V, which needn't be its own lowest. Rates are Eyring's, with no tunnelling or recrossing. The continuum is that of pure water at 25 °C at every temperature, which is a rough stand-in for a hot or concentrated bath, and its own entropy is counted in the energy. Bringing molecules together costs a gas's entropy here, so a barrier from the separate reactants probably grows too fast with temperature, by roughly 15 kJ/mol in 100 K, and these rates give no reliable activation energy."}, "known_errors": "These calculations missed their check against measurements, in every method. On 31 measured rates of molecules in water, ωB97M-V's barriers are 13 kJ/mol (17%) off on average, which is over a hundredfold in rate. It orders 49 of 53 clearly different pairs of molecules' rates rightly, but its differences are about as far off as the measured ones are large. Against 19 etch rates of Si, Ge and their compounds, each taken as one site's barrier, it's 27 kJ/mol (30%) off, and orders only 16 of 21 clear pairs rightly, so it doesn't predict selectivities. Its 22 activation energies are 30 kJ/mol (51%) too low on average. No molecule tested an oxidation, fluoride's attack on Si, or any bond of Si or Ge but Si–O, and nothing tested HfO₂, ZrO₂, a low-k film or any III–V compound but AlN. For bonds of Ge, ωB97M-V rightly makes SiGe slower than Si in TMAH, but with a barrier 40 kJ/mol (46%) too high. That of Ge in H₂O₂ is 57 (83%) too high, which wrongly makes it slower than Si there, though it really etches far faster. Water's own path also runs in such a bath, so a barrier above water's doesn't mean that this etchant slows the step. In our own tests, three new searches in place of the one, with an earlier and less thorough way of following them up, moved 102 barriers by 4 kJ/mol (6%) on average, 13 of them by over 10, and by at most 26. Converging and vibrating the structures again in a triple-zeta basis on every atom moved 21 smaller cases' barriers by 1.2 kJ/mol (1.4%) on average, and by at most 4. The forces leave out the grid's response. Adding it, on a finer grid, moved 34 structures' free energies by 0.3 kJ/mol on average (0.4% of a typical barrier), and by at most 3.", "separate_reactants": {"about": "The zero of every level is the cluster alone at 1 mol/L, and the etchant together with its waters at 1 mol/L, each in the continuum.", "cluster": {"centre": "Si2", "centre's_charge": 0.78, "centre's_neighbours": [{"atoms": "Si2–Ge4", "group": "GeH₃, which leaves", "length_ang": 2.397, "bond_order": 0.95, "charge": 0.18}, {"atoms": "Si2–O1", "group": "OH", "length_ang": 1.675, "bond_order": 0.74, "charge": -0.91, "hydrogen_bonds_accepted": 0, "angle_from_the_leaving_atom": 111}, {"atoms": "Si2–Ge3", "group": "GeH₃", "length_ang": 2.397, "bond_order": 0.95, "charge": 0.18, "angle_from_the_leaving_atom": 110}, {"atoms": "Si2–H6", "group": "H", "length_ang": 1.485, "bond_order": 0.93, "charge": -0.14, "angle_from_the_leaving_atom": 110}], "highest_filled_eV": -9.087, "lowest_empty_eV": 0.9}, "etchant_with_its_waters": {"molecules": "NH₃ + 4 H₂O", "highest_filled_eV": -10.638, "imaginary_modes_counted_as_real_per_cm": ["34i"]}}, "mechanism": "associative: the centre takes a new group, and the bond breaks afterwards", "lowest_path_found": [{"point": "the reactants' complex", "molecules": "Ge₂SiH₇O⁻ + NH₄⁺ + 4 H₂O", "free_energy_at_25_C_kJ_per_mol": {"ωB97M-V": 18.8, "PBE0-D3(BJ)": 7.5, "r²SCAN-D4": 3.6, "LC-ωPBE-D3(BJ)": 15.0, "ωB97M-V in C-PCM": 18.4}, "energy_without_thermal_terms_by_ωB97M-V_kJ_per_mol": -44.5, "centre": "Si2", "centre's_charge": 0.8, "centre's_neighbours": [{"atoms": "Si2–Ge4", "group": "GeH₃, which leaves", "length_ang": 2.404, "bond_order": 0.92, "charge": 0.14}, {"atoms": "Si2–O1", "group": "O", "length_ang": 1.619, "bond_order": 0.89, "charge": -1.02, "hydrogen_bonds_accepted": 3, "angle_from_the_leaving_atom": 112}, {"atoms": "Si2–Ge3", "group": "GeH₃", "length_ang": 2.405, "bond_order": 0.92, "charge": 0.14, "angle_from_the_leaving_atom": 107}, {"atoms": "Si2–H11", "group": "H", "length_ang": 1.498, "bond_order": 0.88, "charge": -0.18, "angle_from_the_leaving_atom": 107}]}, {"point": "saddle 1", "what": "Between the two ends of its descents, Si2–O9 forms and H27 moves from O9 to N6.", "unstable_mode_per_cm": "724i", "that_mode_mostly_changes": ["N6–H27", "O9–H27"], "free_energy_at_25_C_kJ_per_mol": {"ωB97M-V": 49.8, "PBE0-D3(BJ)": 45.3, "r²SCAN-D4": 38.7, "LC-ωPBE-D3(BJ)": 51.5, "ωB97M-V in C-PCM": 47.9}, "energy_without_thermal_terms_by_ωB97M-V_kJ_per_mol": -5.4, "centre": "Si2", "centre's_charge": 0.93, "centre's_neighbours": [{"atoms": "Si2–Ge4", "group": "GeH₃, which leaves", "length_ang": 2.528, "bond_order": 0.74, "charge": 0.01}, {"atoms": "Si2–O1", "group": "OH", "length_ang": 1.711, "bond_order": 0.66, "charge": -0.87, "hydrogen_bonds_accepted": 1, "angle_from_the_leaving_atom": 88}, {"atoms": "Si2–Ge3", "group": "GeH₃", "length_ang": 2.407, "bond_order": 0.9, "charge": 0.13, "angle_from_the_leaving_atom": 93}, {"atoms": "Si2–O9", "group": "OH₂", "length_ang": 1.891, "bond_order": 0.42, "charge": -0.8, "hydrogen_bonds_accepted": 0, "angle_from_the_leaving_atom": 176}, {"atoms": "Si2–H11", "group": "H", "length_ang": 1.491, "bond_order": 0.86, "charge": -0.19, "angle_from_the_leaving_atom": 92}], "other_changing_bonds": [{"atoms": "N6–H27", "length_ang": 1.338, "bond_order": 0.4}, {"atoms": "O9–H27", "length_ang": 1.173, "bond_order": 0.46}]}, {"point": "intermediate 1", "what": "an adduct", "molecules": "Ge₂SiH₉O₂⁻ + NH₄⁺ + 3 H₂O", "free_energy_at_25_C_kJ_per_mol": {"ωB97M-V": 42.5, "PBE0-D3(BJ)": 38.5, "r²SCAN-D4": 32.5, "LC-ωPBE-D3(BJ)": 48.7, "ωB97M-V in C-PCM": 39.2}, "energy_without_thermal_terms_by_ωB97M-V_kJ_per_mol": -27.6, "centre": "Si2", "centre's_charge": 0.99, "centre's_neighbours": [{"atoms": "Si2–Ge4", "group": "GeH₃, which leaves", "length_ang": 2.61, "bond_order": 0.68, "charge": -0.06}, {"atoms": "Si2–O1", "group": "OH", "length_ang": 1.706, "bond_order": 0.67, "charge": -0.87, "hydrogen_bonds_accepted": 1, "angle_from_the_leaving_atom": 91}, {"atoms": "Si2–Ge3", "group": "GeH₃", "length_ang": 2.409, "bond_order": 0.9, "charge": 0.12, "angle_from_the_leaving_atom": 89}, {"atoms": "Si2–O7", "group": "OH", "length_ang": 1.808, "bond_order": 0.47, "charge": -0.86, "hydrogen_bonds_accepted": 2, "angle_from_the_leaving_atom": 177}, {"atoms": "Si2–H11", "group": "H", "length_ang": 1.494, "bond_order": 0.85, "charge": -0.2, "angle_from_the_leaving_atom": 86}]}, {"point": "saddle 2", "what": "Between the two ends of its descents, Si2–Ge4 breaks.", "unstable_mode_per_cm": "64i", "that_mode_mostly_changes": ["Si2–Ge4"], "free_energy_at_25_C_kJ_per_mol": {"ωB97M-V": 39.2, "PBE0-D3(BJ)": 40.9, "r²SCAN-D4": 36.2, "LC-ωPBE-D3(BJ)": 54.8, "ωB97M-V in C-PCM": 37.1}, "energy_without_thermal_terms_by_ωB97M-V_kJ_per_mol": -24.7, "note": "By ωB97M-V, with the thermal terms, it lies under a neighbouring minimum, and so is no barrier from that side.", "centre": "Si2", "centre's_charge": 1.16, "centre's_neighbours": [{"atoms": "Si2–Ge4", "group": "GeH₃, which leaves", "length_ang": 3.125, "bond_order": 0.29, "charge": -0.31}, {"atoms": "Si2–O1", "group": "OH", "length_ang": 1.675, "bond_order": 0.71, "charge": -0.88, "hydrogen_bonds_accepted": 1, "angle_from_the_leaving_atom": 83}, {"atoms": "Si2–Ge3", "group": "GeH₃", "length_ang": 2.383, "bond_order": 0.93, "charge": 0.16, "angle_from_the_leaving_atom": 80}, {"atoms": "Si2–O7", "group": "OH", "length_ang": 1.721, "bond_order": 0.6, "charge": -0.86, "hydrogen_bonds_accepted": 2, "angle_from_the_leaving_atom": 176}, {"atoms": "Si2–H11", "group": "H", "length_ang": 1.48, "bond_order": 0.86, "charge": -0.19, "angle_from_the_leaving_atom": 76}]}, {"point": "intermediate 2", "what": "an intermediate with the bond broken and a new group on the centre", "molecules": "GeSiH₆O₂ + GeH₃⁻ + NH₄⁺ + 3 H₂O", "free_energy_at_25_C_kJ_per_mol": {"ωB97M-V": 10.3, "PBE0-D3(BJ)": 12.5, "r²SCAN-D4": 6.5, "LC-ωPBE-D3(BJ)": 27.9, "ωB97M-V in C-PCM": 11.6}, "energy_without_thermal_terms_by_ωB97M-V_kJ_per_mol": -57.9, "centre": "Si2", "centre's_charge": 1.23, "centre's_neighbours": [{"atoms": "Si2–Ge4", "group": "GeH₃, which leaves", "length_ang": 4.201, "bond_order": 0, "charge": -0.37}, {"atoms": "Si2–O1", "group": "OH", "length_ang": 1.659, "bond_order": 0.75, "charge": -0.89, "hydrogen_bonds_accepted": 1, "angle_from_the_leaving_atom": 47}, {"atoms": "Si2–Ge3", "group": "GeH₃", "length_ang": 2.388, "bond_order": 0.94, "charge": 0.16, "angle_from_the_leaving_atom": 75}, {"atoms": "Si2–O9", "group": "OH", "length_ang": 1.658, "bond_order": 0.75, "charge": -0.91, "hydrogen_bonds_accepted": 1, "angle_from_the_leaving_atom": 97}, {"atoms": "Si2–H11", "group": "H", "length_ang": 1.483, "bond_order": 0.88, "charge": -0.18, "angle_from_the_leaving_atom": 148}]}, {"point": "saddle 3", "what": "Between the two ends of its descents, H10 moves from O1 to Ge4.", "unstable_mode_per_cm": "1418i", "that_mode_mostly_changes": ["O1–H10", "Ge4–H10"], "free_energy_at_25_C_kJ_per_mol": {"ωB97M-V": 27.0, "PBE0-D3(BJ)": 23.6, "r²SCAN-D4": 9.8, "LC-ωPBE-D3(BJ)": 35.5, "ωB97M-V in C-PCM": 25.4}, "energy_without_thermal_terms_by_ωB97M-V_kJ_per_mol": -29.1, "centre": "Si2", "centre's_charge": 1.23, "centre's_neighbours": [{"atoms": "Si2–Ge4", "group": "GeH₃, which leaves", "length_ang": 4.065, "bond_order": 0, "charge": -0.1}, {"atoms": "Si2–O1", "group": "OH", "length_ang": 1.625, "bond_order": 0.86, "charge": -0.99, "hydrogen_bonds_accepted": 1, "angle_from_the_leaving_atom": 44}, {"atoms": "Si2–Ge3", "group": "GeH₃", "length_ang": 2.396, "bond_order": 0.92, "charge": 0.13, "angle_from_the_leaving_atom": 73}, {"atoms": "Si2–O9", "group": "OH", "length_ang": 1.673, "bond_order": 0.71, "charge": -0.91, "hydrogen_bonds_accepted": 1, "angle_from_the_leaving_atom": 104}, {"atoms": "Si2–H11", "group": "H", "length_ang": 1.49, "bond_order": 0.86, "charge": -0.2, "angle_from_the_leaving_atom": 145}], "other_changing_bonds": [{"atoms": "O1–H10", "length_ang": 1.279, "bond_order": 0.35}, {"atoms": "Ge4–H10", "length_ang": 1.822, "bond_order": 0.57}]}, {"point": "the products' complex", "molecules": "GeSiH₅O₂⁻ + GeH₄ + NH₄⁺ + 3 H₂O", "free_energy_at_25_C_kJ_per_mol": {"ωB97M-V": -64.1, "PBE0-D3(BJ)": -53.9, "r²SCAN-D4": -68.7, "LC-ωPBE-D3(BJ)": -62.5, "ωB97M-V in C-PCM": -56.4}, "energy_without_thermal_terms_by_ωB97M-V_kJ_per_mol": -116.3, "centre": "Si2", "centre's_charge": 1.26, "centre's_neighbours": [{"atoms": "Si2–Ge4", "group": "GeH₄, which leaves", "length_ang": 4.19, "bond_order": 0, "charge": 0.38}, {"atoms": "Si2–O1", "group": "OH", "length_ang": 1.665, "bond_order": 0.74, "charge": -0.94, "hydrogen_bonds_accepted": 0}, {"atoms": "Si2–Ge3", "group": "GeH₃", "length_ang": 2.405, "bond_order": 0.88, "charge": 0.09}, {"atoms": "Si2–O9", "group": "O", "length_ang": 1.61, "bond_order": 0.89, "charge": -1.02, "hydrogen_bonds_accepted": 3}, {"atoms": "Si2–H11", "group": "H", "length_ang": 1.49, "bond_order": 0.86, "charge": -0.21}]}], "barrier": {"at_25_C_kJ_per_mol": {"ωB97M-V": 49.8, "PBE0-D3(BJ)": 45.3, "r²SCAN-D4": 38.7, "LC-ωPBE-D3(BJ)": 54.8, "ωB97M-V in C-PCM": 47.9}, "range_over_the_methods_kJ_per_mol": 16.1, "that_range_as_percent_of_ωB97M-V's_barrier": 32, "by_ωB97M-V_it_runs": "from the separate reactants to saddle 1", "its_parts_by_ωB97M-V_kJ_per_mol": {"energy_in_a_vacuum": -5.5, "the_continuum": 0.1, "zero_point_energy": -0.1, "thermal_enthalpy": -1.4, "minus_T_times_entropy": 56.6}, "the_same_rise_by_the_structures'_B3LYP-D4_kJ_per_mol": 61.1}, "rates": [{"celsius": 25, "barrier_by_ωB97M-V_kJ_per_mol": 49.8, "log10_of_the_rate_per_second_with_1_mol_per_L_of_etchant": {"ωB97M-V": 4.1, "PBE0-D3(BJ)": 4.9, "r²SCAN-D4": 6.0, "LC-ωPBE-D3(BJ)": 3.2, "ωB97M-V in C-PCM": 4.4}, "log10_of_the_dilute_rate_constant_from_the_separate_reactants_by_ωB97M-V_L_per_mol_s": 4.1}, {"celsius": 80, "barrier_by_ωB97M-V_kJ_per_mol": 60.7, "log10_of_the_rate_per_second_with_1_mol_per_L_of_etchant": {"ωB97M-V": 3.9, "PBE0-D3(BJ)": 4.5, "r²SCAN-D4": 5.5, "LC-ωPBE-D3(BJ)": 3.2, "ωB97M-V in C-PCM": 4.2}}], "net_reaction": {"about": "That bond's reaction with the neutral reagent, between separate molecules in the continuum with no explicit water, each at 1 mol/L but for water, which is pure. Against eight measured equilibria, ωB97M-V's net reactions are 28 kJ/mol (109%) too favourable for the four in which HF replaces a borate's OH, and 6 (47%) off on average for the rest.", "smiles": "O + O[SiH]([GeH3])[GeH3] >> O[SiH](O)[GeH3] + [GeH4]", "free_energy_at_25_C_kJ_per_mol": {"ωB97M-V": -95.9, "PBE0-D3(BJ)": -78.6, "r²SCAN-D4": -91.3, "LC-ωPBE-D3(BJ)": -86.8, "CCSD(T)": -90.9, "ωB97M-V in C-PCM": -99.6}, "energy_without_thermal_terms_by_ωB97M-V_kJ_per_mol": -79.5}, "other_saddles_or_held_points": {"about": "These are the structures' own B3LYP-D4 energies, with no thermal terms, above the reactants' complex. None is on the paths above.", "list": [{"between": ["the reactants' complex", "an adduct"], "is_a_saddle": true, "energy_kJ_per_mol": 63.7, "changing_bonds_ang": ["Si–O 2.19"]}, {"between": ["intermediate 2", "an adduct"], "is_a_saddle": true, "energy_kJ_per_mol": 64.9, "changing_bonds_ang": ["Si–Ge 2.54", "Si–O 1.90", "N–H 1.43", "O–H 1.12"]}, {"between": ["the reactants' complex", "intermediate 2"], "is_a_saddle": true, "energy_kJ_per_mol": 67.9, "changing_bonds_ang": ["Si–Ge 2.53", "Si–O 1.93", "O–H 1.14", "N–H 1.39"]}]}, "starts_in_the_search": 10199, "series": ["Si(GeH₃)–GeH₃, with H or OH on the centre, in which what changes is the number of OH groups on the centre", "SiH(GeH₃)(OH)–GeH₃ with each etchant"], "structures_ang": {"the separate cluster": ["O -0.888 0.195 2.021", "Si 0.234 -0.151 0.826", "Ge 0.859 1.815 -0.393", "Ge -0.575 -1.838 -0.672", "H -1.759 0.521 1.744", "H 1.406 -0.667 1.578", "H 1.937 1.473 -1.443", "H 1.424 2.909 0.540", "H -0.359 2.405 -1.136", "H -1.830 -1.343 -1.421", "H -0.950 -3.135 0.079", "H 0.502 -2.183 -1.724"], "the reactants' complex": ["O 0.321 0.511 -0.238", "Si 1.613 0.499 -1.213", "Ge 1.283 -0.950 -3.105", "Ge 3.586 -0.252 -0.063", "O -3.579 -0.364 1.460", "N -1.822 -1.008 -0.678", "O -0.967 2.664 0.565", "O -1.713 1.135 2.766", "O 0.457 -0.514 2.201", "H -3.838 -1.112 2.019", "H 1.927 1.857 -1.763", "H 2.508 -0.978 -4.050", "H 0.062 -0.534 -3.963", "H 1.027 -2.410 -2.660", "H 4.856 -0.150 -0.943", "H 3.862 0.567 1.222", "H 3.465 -1.731 0.376", "H -2.511 -0.832 0.088", "H -2.942 0.165 2.011", "H -0.949 -0.395 -0.530", "H -2.252 -0.791 -1.582", "H -1.553 -1.997 -0.673", "H -1.684 2.823 -0.067", "H -0.462 1.877 0.197", "H -1.531 1.778 2.040", "H -0.936 0.529 2.718", "H 1.302 -0.249 2.593", "H 0.470 -0.135 1.272"], "saddle 1": ["O -1.322 -0.149 -0.567", "Si 0.105 -1.074 -0.374", "Ge 1.554 -0.841 1.534", "Ge -1.311 -2.825 0.775", "O -0.259 2.336 2.275", "N 0.706 0.418 -3.802", "O -2.414 0.701 1.798", "O 0.912 2.689 -0.176", "O 1.081 0.237 -1.326", "H -1.205 0.670 -1.074", "H 0.525 -2.037 -1.433", "H 2.628 0.277 1.466", "H 0.748 -0.600 2.834", "H 2.318 -2.172 1.762", "H -2.486 -3.409 -0.084", "H -2.040 -2.421 2.102", "H -0.537 -4.119 1.200", "H 0.355 1.830 2.829", "H -1.041 1.737 2.161", "H 1.388 -0.143 -4.320", "H -0.227 0.088 -4.064", "H 0.792 1.385 -4.128", "H -2.097 0.350 0.931", "H -2.429 -0.077 2.377", "H 0.507 2.568 0.721", "H 1.773 3.103 -0.009", "H 0.902 0.331 -2.481", "H 1.075 1.149 -0.927"], "intermediate 1": ["O 0.952 -0.390 -0.557", "Si 0.046 -1.366 0.509", "Ge 0.108 -0.952 2.881", "Ge 2.046 -3.021 0.786", "O 0.133 0.857 -2.877", "N -0.531 2.389 0.648", "O -1.321 -0.220 0.213", "O -2.459 0.093 -2.237", "O 0.059 3.391 -1.915", "H 1.870 -0.675 -0.663", "H -0.729 -2.551 0.031", "H -1.165 -0.305 3.497", "H 0.395 -2.231 3.707", "H 1.272 0.023 3.202", "H 2.708 -3.607 -0.518", "H 3.324 -2.660 1.628", "H 1.569 -4.336 1.501", "H -0.820 0.612 -2.858", "H 0.481 0.405 -2.071", "H -1.255 2.943 1.116", "H -0.285 2.830 -0.272", "H 0.301 2.363 1.247", "H -0.878 1.404 0.491", "H -2.086 -0.430 0.770", "H -2.732 -0.778 -2.564", "H -2.071 -0.078 -1.339", "H 0.936 3.793 -2.009", "H 0.132 2.497 -2.346"], "saddle 2": ["O 0.891 -0.337 -0.420", "Si -0.134 -1.210 0.576", "Ge 0.246 -1.096 2.926", "Ge 2.336 -3.107 0.831", "O 0.149 0.754 -2.881", "N -0.798 2.600 0.478", "O -1.470 -0.156 0.318", "O -2.511 0.297 -2.217", "O 0.182 3.333 -2.037", "H 1.778 -0.736 -0.443", "H -0.613 -2.502 0.037", "H -0.899 -0.356 3.674", "H 0.370 -2.500 3.553", "H 1.549 -0.324 3.226", "H 3.242 -3.638 -0.373", "H 3.494 -3.126 1.929", "H 1.716 -4.525 1.213", "H -0.820 0.586 -2.822", "H 0.488 0.341 -2.055", "H -1.608 3.175 0.732", "H -0.412 2.920 -0.448", "H -0.079 2.702 1.203", "H -1.086 1.598 0.417", "H -2.238 -0.317 0.889", "H -2.900 -0.526 -2.552", "H -2.200 0.080 -1.307", "H 1.097 3.652 -2.021", "H 0.230 2.418 -2.424"], "intermediate 2": ["O 0.921 -1.559 0.557", "Si 1.961 -0.759 -0.459", "Ge 1.611 -1.339 -2.749", "Ge -2.101 -1.797 -0.724", "O -2.110 1.014 1.607", "N -0.941 1.743 -0.847", "O 1.921 1.944 2.067", "O 0.174 -0.057 2.761", "O 1.734 0.882 -0.384", "H -0.005 -1.736 0.186", "H 3.315 -1.090 0.048", "H 2.845 -0.955 -3.596", "H 1.373 -2.853 -2.919", "H 0.393 -0.588 -3.322", "H -3.036 -2.924 -1.359", "H -3.245 -1.205 0.237", "H -2.358 -0.725 -1.887", "H -2.612 0.245 1.280", "H -1.345 0.620 2.089", "H -1.380 1.140 -1.553", "H -1.400 1.558 0.080", "H 0.071 1.503 -0.772", "H 0.165 -0.542 3.600", "H 1.495 2.813 2.127", "H 0.460 -0.703 2.071", "H 1.283 1.311 2.476", "H 1.865 1.333 0.499", "H -1.054 2.726 -1.115"], "saddle 3": ["O -1.549 0.691 -0.353", "Si -0.471 1.628 -1.128", "Ge 0.112 0.753 -3.280", "Ge -1.428 -2.323 -1.068", "O -1.257 0.544 2.278", "N 1.954 -0.924 0.184", "O 0.780 2.371 2.286", "O 0.414 -1.613 2.415", "O 0.995 1.700 -0.326", "H -1.516 -0.554 -0.644", "H -1.003 3.015 -1.237", "H 0.963 -0.533 -3.163", "H -1.132 0.401 -4.126", "H 0.944 1.768 -4.101", "H -2.096 -3.372 -0.101", "H -2.034 -2.785 -2.446", "H 0.019 -2.938 -1.187", "H -1.458 0.607 1.297", "H -2.109 0.589 2.738", "H 1.434 -1.215 1.050", "H 2.965 -1.011 0.330", "H 1.669 -1.530 -0.594", "H -0.007 1.794 2.441", "H 0.472 3.275 2.455", "H -0.230 -0.862 2.451", "H 0.891 -1.578 3.257", "H 0.968 2.037 0.612", "H 1.708 0.065 -0.041"], "the products' complex": ["O 0.896 0.346 -2.653", "Si -0.220 0.098 -1.443", "Ge -1.655 2.025 -1.358", "Ge -2.694 -2.100 1.126", "O 2.636 1.280 0.530", "N 1.130 -2.398 1.097", "O -0.544 1.038 2.211", "O 2.689 2.321 -1.992", "O 0.441 -0.141 0.006", "H 1.554 1.070 -2.501", "H -0.982 -1.087 -1.930", "H -2.845 1.871 -0.380", "H -0.881 3.286 -0.898", "H -2.273 2.380 -2.735", "H -1.898 -1.736 2.391", "H -3.987 -2.832 1.531", "H -1.842 -3.023 0.238", "H 2.400 1.911 1.227", "H 1.803 0.747 0.369", "H 0.623 -3.183 0.675", "H 0.897 -2.359 2.094", "H 2.137 -2.560 0.997", "H 2.775 2.026 -1.049", "H -0.215 0.595 1.382", "H -3.046 -0.820 0.353", "H 3.569 2.199 -2.378", "H -1.306 0.505 2.479", "H 0.839 -1.457 0.607"]}, "run_times": ["search by a learned potential (OrbMol-v2) plus a model of solvation (28 atoms): 720 s on 32 vCPUs (AMD EPYC).", "convergence of saddles, with the descents to their ends, by B3LYP-D4 in C-PCM water, in PySCF, 7 runs (28 atoms): 485 to 1,369 s each on 8 vCPUs (AMD EPYC, Intel Xeon).", "relaxation of the lowest candidates by B3LYP-D4 in C-PCM water, in PySCF, 4 runs (28 atoms): 407 to 536 s each on 8 vCPUs (AMD EPYC).", "vibrations by B3LYP-D4 in C-PCM water, in PySCF, 8 runs (28 atoms): 1,006 to 1,274 s each on 16 vCPUs (AMD EPYC).", "def2-TZVPD single points in PySCF, in four functionals in SMD water, and in ωB97M-V also in C-PCM and a vacuum, 17 runs (3 to 28 atoms): 18 to 1,295 s each on 4 vCPUs (AMD EPYC, Intel Xeon).", "search by a learned potential (OrbMol-v2) plus a model of solvation, 2 runs (12 to 16 atoms): 19 to 433 s each on 16 vCPUs (AMD EPYC).", "relaxation of the lowest candidates by B3LYP-D4 in C-PCM water, in PySCF, 5 runs (3 to 16 atoms): 17 to 155 s each on 4 vCPUs (AMD EPYC).", "vibrations by B3LYP-D4 in C-PCM water, in PySCF, 5 runs (3 to 16 atoms): 7 to 295 s each on 4 vCPUs (AMD EPYC).", "search by a learned potential (OrbMol-v2) plus a model of solvation, 3 runs (3 to 10 atoms): 10 to 215 s each on 4 vCPUs (AMD EPYC)."]}